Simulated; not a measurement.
{"formula": "Y3InO6", "space_group": "R-3", "property": "Seebeck coefficient against doping and temperature", "of": {"carriers": "holes"}, "method": {"name": "Boltzmann equation at a constant relaxation time, on HSE06's bands with spin–orbit coupling, as our own script fitted them to its levels and r²SCAN's", "program": "The DFT code and BoltzTraP2 26.3.1"}, "notes": ["BoltzTraP2 interpolated the bands from 147 k-points that symmetry leaves distinct, and misses further points near the edges by about 1 meV.", "Each mass is that of one parabolic band with as many holes and the same conductivity or Seebeck coefficient.", "The values without an axis are for grains of all orientations side by side.", "While one sign of carrier conducts, the coefficient depends on how the relaxation time changes with energy, and not on its length. The second set of values has scattering in proportion to the density of states, which in doped crystals missed measurements by more, nearly always falling short, and sometimes had the wrong sign.", "Doping only moves the Fermi level in the static crystal's bands, which is crude at 10²¹ per cm³. Phonon drag and polarons are left out, and whether the crystal can be so doped or so heated isn't calculated.", "The remaining notes are on the crystal's structure and ground state.", "The gap in r²SCAN is typically 20 to 30% too narrow, by our tests."], "caution": "Some of these results are doubtful; see the notes after them.", "structure": {"cell": {"a": 9.52, "c": 11.063}, "sites": [["Y", "18f", 0.0407, 0.2665, 0.2065], ["In", "3a", 0, 0, 0], ["In", "3b", 0, 0, 0.5], ["O", "18f", 0.0267, 0.2136, 0.4028], ["O", "18f", 0.028, 0.1872, 0.8752]], "relaxed_in": "r²SCAN", "starting_structure": "a calculated one from the Alexandria database"}, "values": {"net_doping_per_cm3": [1e+18, 1e+19, 1e+20, 1e+21], "seebeck_coefficient_microvolt_per_K": {"300 K": [745, 546, 348, 150], "600 K": [797, 598, 400, 201], "900 K": [830, 631, 433, 235]}, "seebeck_coefficient_with_scattering_by_density_of_states_microvolt_per_K": {"300 K": [726, 528, 330, 136], "600 K": [778, 580, 381, 182], "900 K": [809, 611, 412, 213]}, "seebeck_coefficient_by_axis_microvolt_per_K": {"a": {"300 K": [746, 547, 349, 151], "600 K": [795, 596, 398, 198], "900 K": [825, 626, 428, 229]}, "c": {"300 K": [740, 542, 343, 146], "600 K": [809, 611, 412, 218], "900 K": [854, 655, 457, 262]}}, "conductivity_over_relaxation_time_1e18_per_ohm_m_s": {"300 K": [0.0078, 0.078, 0.77, 7.2], "600 K": [0.006, 0.06, 0.59, 5.5], "900 K": [0.0046, 0.046, 0.46, 4.3]}, "conductivity_over_relaxation_time_by_axis_1e18_per_ohm_m_s": {"a": {"300 K": [0.0098, 0.098, 0.98, 9.1], "600 K": [0.0075, 0.075, 0.75, 7.0], "900 K": [0.0058, 0.058, 0.57, 5.4]}, "c": {"300 K": [0.0036, 0.036, 0.36, 3.3], "600 K": [0.0028, 0.028, 0.28, 2.6], "900 K": [0.0024, 0.024, 0.24, 2.3]}}, "fermi_level_below_the_valence_band_top_eV": {"300 K": [-0.17, -0.11, -0.05, 0.02], "600 K": [-0.39, -0.27, -0.15, -0.02], "900 K": [-0.62, -0.44, -0.26, -0.07]}, "conductivity_mass_in_electron_masses": {"300 K": [3.6, 3.6, 3.7, 3.9], "600 K": [4.7, 4.7, 4.8, 5.1], "900 K": [6.1, 6.1, 6.1, 6.5]}, "seebeck_mass_in_electron_masses": {"300 K": [7.0, 7.0, 6.9, 6.1], "600 K": [5.2, 5.2, 5.2, 4.9], "900 K": [4.5, 4.5, 4.5, 4.3]}, "highest_power_factor_over_relaxation_time_1e10_W_per_m_K2_s": {"300 K": 17, "600 K": 22, "900 K": 24}, "doping_at_that_power_factor_per_cm3": {"300 K": 7e+20, "600 K": 1e+21, "900 K": 1e+21}, "seebeck_coefficient_at_that_power_factor_microvolt_per_K": {"300 K": 180, "600 K": 201, "900 K": 235}, "gap_of_these_bands_eV": 5.19}, "ground_state": {"method": "r²SCAN", "program": "dft", "energy_above_hull_meV_per_atom": 9, "magnetic_order": "none"}, "notes_on_the_results": {"notes": ["The bands are r²SCAN's, corrected by a fit to HSE06's own levels at 36 k-points. Near the edges the fit misses a point that is left out of it by about 2 meV, on average.", "The bands have a gap of 5.19 eV, against a gap of 4.22 eV in r²SCAN with spin–orbit coupling.", "Within 0.3 eV of their top, the valence bands have maxima at the zone-boundary point k = (0, 1, 0.5) (one valley), at the zone-boundary point k = (0, 1, 0.5) (one valley, 0.04 eV lower), at the zone-boundary point k = (0.5, 0.5, 0) (3 valleys, 0.16 eV lower), at a point near k = (0.18, 0.73, 0.15) (6 valleys, 0.22 eV lower) and further off at other points. Here k is in the reciprocal axes of the conventional cell. Valleys with a barrier of under 15 meV between them count as one.", "The highest power factor is sought among the dopings of 10¹⁷ to 10²¹ per cm³ that give the coefficient the carriers' own sign, and leave the Fermi level within 0.5 eV of the gap. At 600 and 900 K it is still rising at one of those limits.", "The remaining notes are on the crystal's structure and ground state.", "Learned potentials relaxed some other structures of this formula and put them higher, and DFT didn't calculate them, so one may still be lower."], "on_the_method": {"known_error": "In our only tests with gaps over 1 eV in r²SCAN, on three oxides and TiCoSb, whose gaps reach 2.2 eV, it fell short of all 14 measured coefficients, typically by a third."}}, "run_times": {"this_property": ["r²SCAN+SOC single point with band energies, 6 runs (20 atoms, 32 k-points): from 12 s (bands at 6 k-points) to 40 s (bands at 63 k-points) on 16 vCPUs (AMD EPYC), summing to 2.4 min.", "Gaussian-process model of a hybrid's correction to the bands, 3 runs: 1 to 2 s each on 4 vCPUs (Intel Xeon), summing to 4 s.", "HSE06+SOC single point with band energies, 5 runs (20 atoms, 3×3×3 k-mesh, bands at 6 k-points, light settings): 95 s to 2.0 min each on 32 vCPUs (AMD EPYC), summing to 8.9 min.", "BoltzTraP2, band interpolation and Boltzmann transport (20 atoms, 17 bands, 147 irreducible k-points): 6 s on 4 vCPUs (Intel Xeon).", "BoltzTraP2, band interpolation and search for valleys (20 atoms, 17 bands, 147 irreducible k-points): 2 s on 4 vCPUs (Intel Xeon).", "Together these used 5.4 vCPU-hours."]}}